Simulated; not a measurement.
{"formula": "ZnFeSnF6", "space_group": "C2", "property": "infrared spectrum", "method": {"name": "r²SCAN+U (U = 2.5 eV on Fe), from the harmonic vibrations at Γ and the Born charges, with those charges from Berry phases, and with the electronic permittivity in HSE06", "program": "dft", "known_error": "In our tests of r²SCAN on 200 measured infrared and Raman lines of 41 crystals, half of the frequencies were within 1.6% and nine in ten within 7%, soft ones worst, but no intensity was compared with a measurement; none of those tests was on a magnet."}, "notes": ["In our tests HSE06's electronic permittivity was 5% below the measured one in MnO, and 7 to 25% below PBEsol+U's in four oxides.", "By symmetry, the optical modes are 11A + 13B, seen in both Raman and infrared spectra.", "Only a few kinds of bond are examined in naming a mode's motion, so it may also stretch others.", "The lines are at their harmonic, transverse frequencies. Stability away from Γ wasn't calculated. Intensities are areas, averaged over directions and for a mole of the formula as it's written. A relative one has the largest as 100. Brackets give the direction of the field that is absorbed. Only the main shares of the kinetic energy are given.", "The values leave out spin–orbit coupling.", "The remaining notes are on the crystal's structure and ground state.", "In our tests on five chlorides and bromides, the gap in r²SCAN with a U was up to 1.5 eV too narrow. We have tested no fluoride, whose gap may be several eV too narrow.", "r²SCAN+U can choose the wrong magnetic order, or give one to a crystal that really has none."], "caution": "The crystal's structure or ground state is in some doubt; see the notes after the results.", "structure": {"cell": {"a": 5.347, "b": 9.553, "c": 5.071, "beta": 90.33}, "sites": [["Zn", "2a", 0, 0, 0], ["Fe", "2a", 0, 0.6714, 0], ["Sn", "2b", 0, 0.3464, 0.5], ["F", "4c", 0.1396, 0.8428, 0.7823], ["F", "4c", 0.1766, 0.5092, 0.7669], ["F", "4c", 0.1854, 0.1474, 0.7973]], "relaxed_in": "r²SCAN+U (U = 2.5 eV on Fe)", "starting_structure": "a calculated one from the Alexandria database"}, "values": {"infrared_active_lines": 24, "strongest_line_cm-1": 274, "its_intensity_km_per_mol": 507, "total_intensity_km_per_mol": 2821, "highest_polar_longitudinal_frequency_cm-1": 499, "lines": [{"frequency_cm-1": 68, "symmetry": "B (⊥ b)", "relative_intensity": 3, "raman_active": true, "kinetic_energy": "F 79%, Sn 19%"}, {"frequency_cm-1": 87, "symmetry": "B (⊥ b)", "relative_intensity": 48, "raman_active": true, "kinetic_energy": "Sn 48%, F 41%"}, {"frequency_cm-1": 102, "symmetry": "A (∥ b)", "relative_intensity": 27, "raman_active": true, "kinetic_energy": "Sn 48%, F 43%"}, {"frequency_cm-1": 108, "symmetry": "B (⊥ b)", "relative_intensity": 9, "raman_active": true, "kinetic_energy": "Fe 40%, Zn 36%, F 18%"}, {"frequency_cm-1": 126, "symmetry": "A (∥ b)", "relative_intensity": 5, "raman_active": true, "kinetic_energy": "F 83%"}, {"frequency_cm-1": 128, "symmetry": "B (⊥ b)", "relative_intensity": 7, "raman_active": true, "kinetic_energy": "F 83%"}, {"frequency_cm-1": 134, "symmetry": "B (⊥ b)", "relative_intensity": 61, "raman_active": true, "kinetic_energy": "F 49%, Sn 32%"}, {"frequency_cm-1": 153, "symmetry": "B (⊥ b)", "relative_intensity": 5, "raman_active": true, "kinetic_energy": "F 91%"}, {"frequency_cm-1": 162, "symmetry": "A (∥ b)", "relative_intensity": 0, "raman_active": true, "kinetic_energy": "F 93%"}, {"frequency_cm-1": 172, "symmetry": "B (⊥ b)", "relative_intensity": 41, "raman_active": true, "kinetic_energy": "F 59%, Zn 28%"}, {"frequency_cm-1": 185, "symmetry": "A (∥ b)", "relative_intensity": 42, "raman_active": true, "kinetic_energy": "F 76%"}, {"frequency_cm-1": 196, "symmetry": "A (∥ b)", "relative_intensity": 8, "raman_active": true, "kinetic_energy": "F 98%"}, {"frequency_cm-1": 225, "symmetry": "B (⊥ b)", "relative_intensity": 1, "raman_active": true, "kinetic_energy": "F 37%, Zn 32%, Fe 29%"}, {"frequency_cm-1": 232, "symmetry": "A (∥ b)", "relative_intensity": 0, "raman_active": true, "kinetic_energy": "Fe 48%, F 27%, Zn 24%"}, {"frequency_cm-1": 253, "symmetry": "B (⊥ b)", "relative_intensity": 2, "raman_active": true, "kinetic_energy": "F 92%"}, {"frequency_cm-1": 257, "symmetry": "A (∥ b)", "relative_intensity": 21, "raman_active": true, "kinetic_energy": "F 91%", "motion": "stretches Fe–F"}, {"frequency_cm-1": 274, "symmetry": "B (⊥ b)", "relative_intensity": 100, "raman_active": true, "kinetic_energy": "F 51%, Fe 28%, Zn 19%", "motion": "stretches Fe–F"}, {"frequency_cm-1": 288, "symmetry": "B (⊥ b)", "relative_intensity": 44, "raman_active": true, "kinetic_energy": "F 83%", "motion": "stretches Zn–F"}, {"frequency_cm-1": 316, "symmetry": "A (∥ b)", "relative_intensity": 60, "raman_active": true, "kinetic_energy": "F 76%, Fe 18%", "motion": "stretches Fe–F"}, {"frequency_cm-1": 359, "symmetry": "B (⊥ b)", "relative_intensity": 25, "raman_active": true, "kinetic_energy": "F 84%", "motion": "stretches Zn–F"}, {"frequency_cm-1": 377, "symmetry": "A (∥ b)", "relative_intensity": 6, "raman_active": true, "kinetic_energy": "F 83%, Zn 15%", "motion": "stretches Zn–F"}, {"frequency_cm-1": 416, "symmetry": "A (∥ b)", "relative_intensity": 0, "raman_active": true, "kinetic_energy": "F 100%"}, {"frequency_cm-1": 425, "symmetry": "B (⊥ b)", "relative_intensity": 36, "raman_active": true, "kinetic_energy": "F 68%, Fe 31%", "motion": "stretches Fe–F"}, {"frequency_cm-1": 432, "symmetry": "A (∥ b)", "relative_intensity": 5, "raman_active": true, "kinetic_energy": "F 99%"}]}, "ground_state": {"method": "r²SCAN+U", "program": "dft", "energy_above_hull_meV_per_atom": 60, "magnetic_order": "ferromagnetic", "kind_of_order_is_decided_in_this_method": false}, "notes_on_the_results": {"notes": ["The Born charges, as means over directions and each element's atoms, are 2.39 for Zn, 2.34 for Fe, 3.15 for Sn and −1.31 for F. A line's dipole needn't follow from the mean Born charges, since their principal values run from −2.45 to −0.55 for F.", "The remaining notes are on the crystal's structure and ground state.", "The magnetic order is undecided, since the lowest states are too close to rank with confidence.", "The gap depends on the order: in r²SCAN+U and on the same k-points, another state, with opposed spins and no net moment, has a gap that is 0.09 eV wider."]}, "run_times": {"this_property": ["r²SCAN+U finite-difference Γ-point phonons with their ground state (9 atoms, 120 k-points, spin-polarised): 4.6 min on 16 vCPUs (AMD EPYC).", "r²SCAN+U single point with Berry-phase polarisation (9 atoms, 6×6×6 k-mesh, spin-polarised): 75 s on 4 vCPUs (Intel Xeon).", "r²SCAN+U single point with Berry-phase polarisation, 27 runs (9 atoms, 6×6×6 k-mesh, spin-polarised): 17 to 40 s each on 16 vCPUs, summing to 12 min.", "HSE06 single point (9 atoms, 32 k-points, spin-polarised): 2.3 min on 16 vCPUs (AMD EPYC).", "HSE06 DFPT permittivity and Born charges with their ground state (9 atoms, 32 k-points, further k-points of its own for the field's response, spin-polarised): 3.4 min on 16 vCPUs (Intel Xeon).", "Together these used 6.0 vCPU-hours."]}}